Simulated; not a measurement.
{"formula": "PdIrTe6", "space_group": "R-3", "property": "optical response and colour of a metal", "method": {"name": "r²SCAN+rVV10", "program": "dft", "known_error": "In our tests on 21 metals, its reflectance near 633 nm missed the measured one by 4 percentage points in the median, but by 19 to 28 in copper, TiN and AuAl₂, and in an earlier test by 38 in VN."}, "notes": ["The spectrum is that of independent particles, without local fields or spin–orbit coupling. The free electrons' damping isn't calculated, but taken as 0.1 eV. The transitions between bands are smeared by 0.1 eV, and their lifetimes, which would smooth peaks and dips, are left out.", "A reflectance is a flat surface's at normal incidence, and the colour is that of its mirror reflection in daylight. They and ε are means over polarisations. The film is free-standing and has that mean ε, and the sunlight is AM1.5G. The sphere is far smaller than the wavelength, and a value for a range is a mean over photon energy.", "The lowest plasmon is taken as the first energy at which ε₁ rises through zero with an ε₂ under 2, or under 5 if that zero is sharp. The strongest peak of energy loss can lie far higher. Over 8 eV ε₁ often grazes zero, so the plasmon can be many eV wide, and another zero could have counted. Its energy hasn't been tested against measurement."], "values": {"unscreened_plasma_energy_of_free_electrons_eV": 3.77, "least_unscreened_plasma_energy_over_polarisations_eV": 3.25, "polarisation_of_plasmon_and_onset": "along c", "lowest_plasmon_eV": 17.93, "interband_onset_eV": null, "reflectance_percent": {"450 nm": 60, "550 nm": 65, "633 nm": 66, "650 nm": 66}, "permittivity_at_633_nm": {"ε1": -8.6, "ε2": 30}, "interband_ε2": {"0.5 eV": 52, "0.75 eV": 52, "1 eV": 50, "1.25 eV": 44, "1.5 eV": 38, "2 eV": 28, "3 eV": 14, "5 eV": 5.2}, "plasmonic_quality_−ε1/ε2_at_633_nm": 0.29, "colour_CIELAB": {"L*": 84, "a*": 0, "b*": 4, "C*": 4}, "sunlight_absorbed_by_an_opaque_piece_percent": 36, "daylight_through_a_10_nm_film_percent": 18, "width_of_hyperbolic_range_eV": 0.0, "absorption_of_a_small_sphere_in_water_um2_per_um3": {"400 to 700 nm": 13, "700 to 1350 nm": 3.3}, "mean_interband_ε2_from_800_to_2500_nm": 47}, "structure": {"cell": {"a": 6.596, "c": 16.089}, "sites": [["Pd", "3a", 0, 0, 0], ["Ir", "3b", 0, 0, 0.5], ["Te", "18f", 0.0082, 0.3044, 0.2507]], "relaxed_in": "r²SCAN+rVV10", "starting_structure": "a calculated one from the Alexandria database"}, "ground_state": {"method": "r²SCAN+rVV10", "program": "dft", "energy_above_hull_meV_per_atom": 87, "magnetic_order": "none"}, "notes_on_the_results": {"notes": ["The free electrons' plasma energy is 3.77 eV (3.3 across c and 4.6 along c). The plasmon is given for light polarised along c, where the crystal conducts best. With the transitions between bands, the lowest plasmon lies at 17.93 eV, where that polarisation's ε₁ rises through zero and ε₂, with the free electrons' part, is 0.54.", "For light polarised along c, the ε₂ of the transitions between bands is already over 1 at 0.3 eV, the lowest energy that is looked at, so no onset is given. A clear window, in which it stays under 1 just above the plasmon, is looked for only where the plasmon lies under 5 eV.", "At 633 nm, depending on the polarisation, it reflects 64% across c and 71% along c, a contrast of 8 points by the unrounded values.", "The absorption of a small sphere of it in water has no strong, clear peak between 0.5 and 5 eV, but rises to 90 μm² per μm³ by 5 eV. The sphere's plasmon needs ε₁ near −3.5 and a small ε₂.", "From 0.45 eV to 1.81 eV, ε₁ is negative for one polarisation and positive for another, and that is the widest of several such stretches. But to count as hyperbolic it has to be larger in size than ε₂ in both, and no such range is 0.05 eV wide. Within that stretch it comes nearest at 1.21 eV, where ε is 10 + 39i across c and −17 + 61i along c."]}, "run_times": {"this_property": ["r²SCAN+rVV10 single point with independent-particle optics (8 atoms, 324 k-points, 134 bands, k·p interpolation between the k-points): 1.7 min on 4 vCPUs (AMD EPYC)."]}}